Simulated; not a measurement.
{"formula": "CsPrZnTe3", "space_group": "Cmcm", "property": "orbital make-up of the electronic states", "method": {"name": "r²SCAN+rVV10, with Löwdin's projections of the states", "program": "our DFT code", "known_error": "In our tests on 61 crystals, our DFT code and VASP agreed within 0.05 eV on a centre and 1 point on a share nine times in ten, but another choice of orbitals often changes a share by 10 to 60% of itself, and typically moves a centre by 0.1 eV, or by 0.3 for an early metal's d and 0.7 for a metal's p."}, "notes": ["Our DFT code projects the states on free atoms' orbitals, made orthogonal by Löwdin's method, and our own script averages over energy, so counts and shares are approximate.", "A shell's centre is the mean energy of the middle 80% of its filled states, over all its element's atoms, and its marks are the means around their 10% and 90% points. Its count includes its share of the bonds, so a formally empty shell has one too.", "In our tests against measurement (in arXiv:1505.05245 and arXiv:2007.11150), r²SCAN put the d states of Zn and Cd 1.6 to 3.2 eV too high.", "Energies are from the valence-band top, and states are counted down to −17 eV. A shell may have gaps between its marks, so its centre is a mean and needn't be a level. Weight in a distant band can pull a mark far out, and the centre too.", "The shares of the highest filled and the lowest empty state are means over any states that are degenerate with them. Those within 0.3 eV can differ, since a flatter band nearby can outweigh that state.", "The rest of the states lies in shells that aren't named, such as most elements' outer s, or in no orbital, as between the atoms. Most metals' empty p shells aren't projected on, so their neighbours' counts and shares take in part of that weight.", "The empty d shell of Cs isn't projected on, so the other atoms' shares take in part of that weight.", "The d shell of Pr is wide enough to take in part of the neighbours' states, so its weight in the filled states can be too high.", "These states are calculated without spin–orbit coupling, which would split Cs 5p and Te 5p.", "The remaining notes are on the crystal's structure and ground state.", "Pr is calculated as trivalent, with its 4f electrons held in the core, so their moment and levels are left out. Its PAW file is pslibrary's, regenerated with an added f projector that was set by agreement with VASP.", "The gap in r²SCAN+rVV10 is typically 20 to 30% too narrow, by our tests.", "With spin–orbit coupling a gap in r²SCAN+rVV10 is usually too narrow, so it needn't be nearer the real one than the gap without.", "The ground state's values with spin–orbit coupling are our DFT code's without it, plus the changes that VASP finds in r²SCAN, since our DFT code can't add it with our PAW files that hold 4f electrons in the core."], "caution": "The crystal's structure or ground state is in some doubt; see the notes after the results.", "values": {"filled_shells": {"Cs 5p": {"electrons_per_atom": 6.0, "centre_eV": -8.39, "lower_mark_eV": -8.6, "upper_mark_eV": -8.3}, "Pr 5d": {"electrons_per_atom": 2.0, "centre_eV": null, "lower_mark_eV": null, "upper_mark_eV": -1.1}, "Zn 3d": {"electrons_per_atom": 10.0, "centre_eV": -6.83, "lower_mark_eV": -6.9, "upper_mark_eV": -6.8}, "Te 5s": {"electrons_per_atom": 1.8, "centre_eV": -10.4, "lower_mark_eV": -10.9, "upper_mark_eV": -8.4}, "Te 5p": {"electrons_per_atom": 4.8, "centre_eV": -1.71, "lower_mark_eV": -3.5, "upper_mark_eV": -0.6}}, "shares_within_0.3_eV_of_the_valence_band_top_percent": {"Te 5p": 95, "Pr 5d": 2, "Zn 3d": 1, "the rest": 2}, "shares_within_0.3_eV_of_the_conduction_band_bottom_percent": {"Pr 5d": 68, "Te 5p": 12, "Te 5s": 1, "the rest": 19}, "shares_of_the_highest_filled_state_percent": {"Te 5p": 97, "Zn 3d": 1, "the rest": 2}, "shares_of_the_lowest_empty_state_percent": {"Pr 5d": 73, "Te 5p": 8, "the rest": 19}}, "structure": {"cell": {"a": 4.498, "b": 16.671, "c": 12.006}, "sites": [["Cs", "4c", 0, 0.2576, 0.25], ["Pr", "4a", 0, 0, 0], ["Zn", "4c", 0, 0.5409, 0.25], ["Te", "4c", 0, 0.9417, 0.25], ["Te", "8f", 0, 0.3729, 0.565]], "relaxed_in": "r²SCAN+rVV10", "starting_structure": "a measured one from the Crystallography Open Database"}, "ground_state": {"method": "r²SCAN+rVV10", "program": "our DFT code", "energy_above_hull_meV_per_atom": 0, "magnetic_order_without_4f_moments": "none"}, "notes_on_the_results": {"notes": ["Part of Pr 5d lies far down, among the s bands, which pull its lower mark down to −8.7 eV, and can pull its centre too, which comes out at −2.50 eV, so neither is given as a value.", "The highest energy at which Cs 5p holds most of the states is −8.26 eV, and the next band begins 1.30 eV above that.", "The remaining notes are on the crystal's structure and ground state.", "The ground state's band edges weren't searched for again with spin–orbit coupling, so its gap with that may be too wide."]}, "run_times": {"this_property": ["Our DFT code, r²SCAN+rVV10 single point with density of states (12 atoms, 108 k-points, 845-point k-mesh for the density of states): 65 s on 16 vCPUs (AMD EPYC)."]}}